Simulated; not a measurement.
{"material": "amorphous La₀.₉Ba₀.₁O₁.₄₅ on 4H-SiC", "family": "amorphous insulators on GaN and silicon carbide", "design": {"channel": "4H-SiC", "host": "La", "guest": "Ba", "share": 0.1, "nitrogen": 0}, "what": "one periodic stack of partly crystallised La₀.₉Ba₀.₁O₁.₄₅ and 4H-SiC(0001), with two interfaces", "formula": "Ba3La30C120H24O60Si120", "method": "Quenched from the melt with the learned potential PET-MAD, and partly relaxed in r²SCAN with the channel's inner planes held. The barriers use this stack's line-up, HSE06 edges for the channel, and dielectric-dependent PBE0 edges for the vibrating glass. The channel is two mirrored halves, whose backs are capped with hydrogen and face each other across a gap.", "check_against_measurements": {"summary": "Barriers for holes were compared with 18 photoemission values from three groups, mostly of simple oxides on GaN. A change of insulator within one group's values was 0.63 eV off, against 1.03 eV for predicting no change, but among the metal oxides alone it was hardly better than predicting no change. Barriers for electrons failed the same check (1.6 eV off, no better than no change), and oxynitrides, the interface's own dipole and the other properties are unchecked.", "properties": {"barrier for holes": {"bar": "missed, with an error in a change of 0.63 eV, where 0.5 was allowed and predicting no change gives 1.03", "least_change_taken_as_resolved": "0.65 eV"}}, "failed": {"barrier for electrons": "an error in a change of 1.63 eV, against a bar of 0.50 and 1.60 for predicting no change"}}, "known_limit": "Against 12 measured cases on GaN and SiC, ten of this method's conduction edges were within about 0.8 eV, as often high as low. MgO's was about 3 eV too low, and that of an oxide of Al and Ti 1.5 eV too high. So a change in the barrier for electrons between insulators was no better than predicting none.", "caveats": ["By our own rule, a cell is partly crystallised if its cations' strongest Bragg peak is over half a perfect crystal's. Glassy ones have 0.15 to 0.4 of it, and some lie between.", "The hybrid's gaps of these glasses can miss those of real films by about 2 eV either way. Silica's is 9.9 eV against a measured 8.9 (Afanas'ev and Stesmans, 2000), and MgO's barriers on GaN are 2.3 eV for holes and 0.1 for electrons, against a measured 1.2 and 2.8 (Supardan and colleagues, 2019)."], "caution": "Some of these results are doubtful; see the notes after them.", "quench_ps": 13.8, "partly_crystallised": true, "strongest_bragg_peak_of_the_cations": 0.717, "barriers_ev": {"electrons": -0.428, "holes": 2.238}, "r2scan_gap_at_one_k_point_ev": 1.136, "largest_force_left_ev_angstrom": 0.104, "structure_from_learned_potential": {"lattice_angstrom": [[9.228, 5.328, 0.0], [-9.228, 5.328, 0.0], [0.0, 0.0, 46.212]], "sites_fractional": [["Si", 0.9968, 0.5019, 0.5927], ["Si", 0.1649, 0.832, 0.5931], ["Si", 0.0037, 0.0006, 0.5939], ["Si", 0.1692, 0.3329, 0.5934], ["Si", 0.3272, 0.6631, 0.5927], ["Si", 0.3339, 0.1646, 0.594], ["Si", 0.4989, 0.5022, 0.5932], ["Si", 0.6679, 0.8333, 0.5931], ["Si", 0.5032, 0.0001, 0.5934], ["Si", 0.6666, 0.3329, 0.5927], ["Si", 0.8296, 0.6645, 0.5933], ["Si", 0.8375, 0.1665, 0.5936], ["C", 0.1641, 0.6664, 0.579], ["C", 0.3345, 0.9989, 0.58], ["C", 0.1686, 0.1664, 0.5798], ["C", 0.3323, 0.4996, 0.5792], ["C", 0.4987, 0.8311, 0.5801], ["C", 0.4989, 0.3333, 0.5801], ["C", 0.6656, 0.6667, 0.5793], ["C", 0.8356, 0.9998, 0.5799], ["C", 0.6694, 0.1665, 0.5797], ["C", 0.8311, 0.4998, 0.579], ["C", 0.9984, 0.832, 0.5799], ["C", 0.002, 0.335, 0.5802], ["Si", 0.1661, 0.6667, 0.5384], ["Si", 0.3335, 0.9999, 0.5389], ["Si", 0.167, 0.1666, 0.5388], ["Si", 0.3331, 0.4998, 0.5385], ["Si", 0.4997, 0.8329, 0.5389], ["Si", 0.4995, 0.3333, 0.5389], ["Si", 0.6665, 0.6667, 0.5386], ["Si", 0.8338, 1.0, 0.5389], ["Si", 0.6672, 0.1666, 0.5388], ["Si", 0.8329, 0.5001, 0.5384], ["Si", 0.9995, 0.8331, 0.5388], ["Si", 0.0003, 0.3336, 0.5389], ["C", 0.1667, 0.5, 0.525], ["C", 0.3333, 0.8333, 0.525], ["C", 0.1667, 1.0, 0.525], ["C", 0.3333, 0.3333, 0.525], ["C", 0.5, 0.6667, 0.525], ["C", 0.5, 0.1667, 0.525], ["C", 0.6667, 0.5, 0.525], ["C", 0.8333, 0.8333, 0.525], ["C", 0.6667, 1.0, 0.525], ["C", 0.8333, 0.3333, 0.525], ["C", 0.0, 0.6667, 0.525], ["C", 0.0, 0.1667, 0.525], ["Si", 0.1667, 0.5, 0.484], ["Si", 0.3333, 0.8333, 0.484], ["Si", 0.1667, 1.0, 0.484], ["Si", 0.3333, 0.3333, 0.484], ["Si", 0.5, 0.6667, 0.484], ["Si", 0.5, 0.1667, 0.484], ["Si", 0.6667, 0.5, 0.484], ["Si", 0.8333, 0.8333, 0.484], ["Si", 0.6667, 1.0, 0.484], ["Si", 0.8333, 0.3333, 0.484], ["Si", 0.0, 0.6667, 0.484], ["Si", 0.0, 0.1667, 0.484], ["C", 0.1667, 0.6667, 0.4704], ["C", 0.3333, 0.0, 0.4704], ["C", 0.1667, 0.1667, 0.4704], ["C", 0.3333, 0.5, 0.4704], ["C", 0.5, 0.8333, 0.4704], ["C", 0.5, 0.3333, 0.4704], ["C", 0.6667, 0.6667, 0.4704], ["C", 0.8333, 0.0, 0.4704], ["C", 0.6667, 0.1667, 0.4704], ["C", 0.8333, 0.5, 0.4704], ["C", 0.0, 0.8333, 0.4704], ["C", 0.0, 0.3333, 0.4704], ["Si", 0.1667, 0.6667, 0.4295], ["Si", 0.3333, 0.0, 0.4295], ["Si", 0.1667, 0.1667, 0.4295], ["Si", 0.3333, 0.5, 0.4295], ["Si", 0.5, 0.8333, 0.4295], ["Si", 0.5, 0.3333, 0.4295], ["Si", 0.6667, 0.6667, 0.4295], ["Si", 0.8333, 0.0, 0.4295], ["Si", 0.6667, 0.1667, 0.4295], ["Si", 0.8333, 0.5, 0.4295], ["Si", 0.0, 0.8333, 0.4295], ["Si", 0.0, 0.3333, 0.4295], ["C", 1.0, 0.5, 0.416], ["C", 0.1667, 0.8333, 0.416], ["C", 0.0, 0.0, 0.416], ["C", 0.1667, 0.3333, 0.416], ["C", 0.3333, 0.6667, 0.416], ["C", 0.3333, 0.1667, 0.416], ["C", 0.5, 0.5, 0.416], ["C", 0.6667, 0.8333, 0.416], ["C", 0.5, 1.0, 0.416], ["C", 0.6667, 0.3333, 0.416], ["C", 0.8333, 0.6667, 0.416], ["C", 0.8333, 0.1667, 0.416], ["Si", 1.0, 0.5, 0.3751], ["Si", 0.1667, 0.8333, 0.3751], ["Si", 0.0, 0.0, 0.3751], ["Si", 0.1667, 0.3333, 0.3751], ["Si", 0.3333, 0.6667, 0.3751], ["Si", 0.3333, 0.1667, 0.3751], ["Si", 0.5, 0.5, 0.3751], ["Si", 0.6667, 0.8333, 0.3751], ["Si", 0.5, 1.0, 0.3751], ["Si", 0.6667, 0.3333, 0.3751], ["Si", 0.8333, 0.6667, 0.3751], ["Si", 0.8333, 0.1667, 0.3751], ["C", 0.1667, 0.6667, 0.3614], ["C", 0.3333, 0.0, 0.3614], ["C", 0.1667, 0.1667, 0.3614], ["C", 0.3333, 0.5, 0.3614], ["C", 0.5, 0.8333, 0.3614], ["C", 0.5, 0.3333, 0.3614], ["C", 0.6667, 0.6667, 0.3614], ["C", 0.8333, 0.0, 0.3614], ["C", 0.6667, 0.1667, 0.3614], ["C", 0.8333, 0.5, 0.3614], ["C", 0.0, 0.8333, 0.3614], ["C", 0.0, 0.3333, 0.3614], ["H", 0.1667, 0.6667, 0.3383], ["H", 0.3333, 0.0, 0.3383], ["H", 0.1667, 0.1667, 0.3383], ["H", 0.3333, 0.5, 0.3383], ["H", 0.5, 0.8333, 0.3383], ["H", 0.5, 0.3333, 0.3383], ["H", 0.6667, 0.6667, 0.3383], ["H", 0.8333, 0.0, 0.3383], ["H", 0.6667, 0.1667, 0.3383], ["H", 0.8333, 0.5, 0.3383], ["H", 0.0, 0.8333, 0.3383], ["H", 0.0, 0.3333, 0.3383], ["Si", 0.0004, 0.4947, 0.0003], ["Si", 0.1631, 0.829, 0.9991], ["Si", 0.9999, 0.0013, 0.9982], ["Si", 0.1691, 0.3359, 0.9996], ["Si", 0.3308, 0.6659, 0.0055], ["Si", 0.3315, 0.1672, 0.9981], ["Si", 0.5, 0.5083, 0.0005], ["Si", 0.6631, 0.8342, 0.9991], ["Si", 0.4915, 0.9966, 0.9996], ["Si", 0.6663, 0.3347, 0.9974], ["Si", 0.8316, 0.667, 0.9998], ["Si", 0.8325, 0.167, 0.9997], ["C", 0.1631, 0.665, 0.0146], ["C", 0.3282, 0.9992, 0.0133], ["C", 0.1664, 0.1674, 0.0128], ["C", 0.3319, 0.4998, 0.0153], ["C", 0.4987, 0.8347, 0.0143], ["C", 0.4995, 0.3361, 0.0121], ["C", 0.6673, 0.6705, 0.014], ["C", 0.832, 0.9994, 0.0129], ["C", 0.6626, 0.1657, 0.0125], ["C", 0.8331, 0.499, 0.0128], ["C", 0.9992, 0.8338, 0.013], ["C", 0.0003, 0.3307, 0.0143], ["Si", 0.1659, 0.6665, 0.0551], ["Si", 0.3322, 0.0002, 0.054], ["Si", 0.1664, 0.1665, 0.0538], ["Si", 0.3329, 0.4996, 0.0555], ["Si", 0.5002, 0.8339, 0.055], ["Si", 0.5001, 0.3336, 0.0535], ["Si", 0.6672, 0.6676, 0.0544], ["Si", 0.8334, 0.9998, 0.0539], ["Si", 0.6658, 0.1668, 0.0537], ["Si", 0.8328, 0.4994, 0.0539], ["Si", 1.0, 0.8338, 0.0539], ["Si", 0.9999, 0.3324, 0.0545], ["C", 0.1667, 0.5, 0.068], ["C", 0.3333, 0.8333, 0.068], ["C", 0.1667, 1.0, 0.068], ["C", 0.3333, 0.3333, 0.068], ["C", 0.5, 0.6667, 0.068], ["C", 0.5, 0.1667, 0.068], ["C", 0.6667, 0.5, 0.068], ["C", 0.8333, 0.8333, 0.068], ["C", 0.6667, 1.0, 0.068], ["C", 0.8333, 0.3333, 0.068], ["C", 0.0, 0.6667, 0.068], ["C", 0.0, 0.1667, 0.068], ["Si", 0.1667, 0.5, 0.109], ["Si", 0.3333, 0.8333, 0.109], ["Si", 0.1667, 1.0, 0.109], ["Si", 0.3333, 0.3333, 0.109], ["Si", 0.5, 0.6667, 0.109], ["Si", 0.5, 0.1667, 0.109], ["Si", 0.6667, 0.5, 0.109], ["Si", 0.8333, 0.8333, 0.109], ["Si", 0.6667, 1.0, 0.109], ["Si", 0.8333, 0.3333, 0.109], ["Si", 0.0, 0.6667, 0.109], ["Si", 0.0, 0.1667, 0.109], ["C", 0.1667, 0.6667, 0.1226], ["C", 0.3333, 0.0, 0.1226], ["C", 0.1667, 0.1667, 0.1226], ["C", 0.3333, 0.5, 0.1226], ["C", 0.5, 0.8333, 0.1226], ["C", 0.5, 0.3333, 0.1226], ["C", 0.6667, 0.6667, 0.1226], ["C", 0.8333, 0.0, 0.1226], ["C", 0.6667, 0.1667, 0.1226], ["C", 0.8333, 0.5, 0.1226], ["C", 0.0, 0.8333, 0.1226], ["C", 0.0, 0.3333, 0.1226], ["Si", 0.1667, 0.6667, 0.1635], ["Si", 0.3333, 0.0, 0.1635], ["Si", 0.1667, 0.1667, 0.1635], ["Si", 0.3333, 0.5, 0.1635], ["Si", 0.5, 0.8333, 0.1635], ["Si", 0.5, 0.3333, 0.1635], ["Si", 0.6667, 0.6667, 0.1635], ["Si", 0.8333, 0.0, 0.1635], ["Si", 0.6667, 0.1667, 0.1635], ["Si", 0.8333, 0.5, 0.1635], ["Si", 0.0, 0.8333, 0.1635], ["Si", 0.0, 0.3333, 0.1635], ["C", 1.0, 0.5, 0.177], ["C", 0.1667, 0.8333, 0.177], ["C", 0.0, 0.0, 0.177], ["C", 0.1667, 0.3333, 0.177], ["C", 0.3333, 0.6667, 0.177], ["C", 0.3333, 0.1667, 0.177], ["C", 0.5, 0.5, 0.177], ["C", 0.6667, 0.8333, 0.177], ["C", 0.5, 1.0, 0.177], ["C", 0.6667, 0.3333, 0.177], ["C", 0.8333, 0.6667, 0.177], ["C", 0.8333, 0.1667, 0.177], ["Si", 1.0, 0.5, 0.2179], ["Si", 0.1667, 0.8333, 0.2179], ["Si", 0.0, 0.0, 0.2179], ["Si", 0.1667, 0.3333, 0.2179], ["Si", 0.3333, 0.6667, 0.2179], ["Si", 0.3333, 0.1667, 0.2179], ["Si", 0.5, 0.5, 0.2179], ["Si", 0.6667, 0.8333, 0.2179], ["Si", 0.5, 1.0, 0.2179], ["Si", 0.6667, 0.3333, 0.2179], ["Si", 0.8333, 0.6667, 0.2179], ["Si", 0.8333, 0.1667, 0.2179], ["C", 0.1667, 0.6667, 0.2316], ["C", 0.3333, 0.0, 0.2316], ["C", 0.1667, 0.1667, 0.2316], ["C", 0.3333, 0.5, 0.2316], ["C", 0.5, 0.8333, 0.2316], ["C", 0.5, 0.3333, 0.2316], ["C", 0.6667, 0.6667, 0.2316], ["C", 0.8333, 0.0, 0.2316], ["C", 0.6667, 0.1667, 0.2316], ["C", 0.8333, 0.5, 0.2316], ["C", 0.0, 0.8333, 0.2316], ["C", 0.0, 0.3333, 0.2316], ["H", 0.1667, 0.6667, 0.2547], ["H", 0.3333, 0.0, 0.2547], ["H", 0.1667, 0.1667, 0.2547], ["H", 0.3333, 0.5, 0.2547], ["H", 0.5, 0.8333, 0.2547], ["H", 0.5, 0.3333, 0.2547], ["H", 0.6667, 0.6667, 0.2547], ["H", 0.8333, 0.0, 0.2547], ["H", 0.6667, 0.1667, 0.2547], ["H", 0.8333, 0.5, 0.2547], ["H", 0.0, 0.8333, 0.2547], ["H", 0.0, 0.3333, 0.2547], ["La", 0.386, 0.7016, 0.7968], ["O", 0.9265, 0.5393, 0.849], ["O", 0.23, 0.4525, 0.8205], ["O", 0.6482, 0.8345, 0.9641], ["La", 0.3377, 0.9669, 0.6623], ["O", 0.3093, 0.6501, 0.6281], ["O", 0.1316, 0.9578, 0.6882], ["La", 0.0864, 0.3079, 0.782], ["O", 0.1373, 0.5552, 0.9109], ["La", 0.2316, 0.2178, 0.6675], ["O", 0.4142, 0.8704, 0.9061], ["O", 0.3983, 0.5243, 0.906], ["O", 0.8144, 0.2219, 0.7521], ["O", 0.5006, 0.198, 0.681], ["La", 0.4909, 0.385, 0.9317], ["O", 0.4464, 0.7337, 0.7391], ["O", 0.144, 0.5481, 0.7684], ["O", 0.5001, 0.9704, 0.7754], ["O", 0.4195, 0.4847, 0.6871], ["O", 0.6265, 0.9531, 0.6852], ["O", 0.2075, 0.6826, 0.684], ["La", 0.7748, 0.8516, 0.8033], ["O", 0.2248, 0.7287, 0.8319], ["Ba", 0.0456, 0.9462, 0.7431], ["O", 0.8073, 0.0358, 0.9113], ["O", 0.1886, 0.355, 0.9648], ["O", 0.6678, 0.3378, 0.962], ["O", 0.9902, 0.5105, 0.6281], ["La", 0.8206, 0.84, 0.9319], ["O", 0.8311, 0.8608, 0.8565], ["La", 0.6897, 0.1633, 0.7988], ["O", 0.3326, 0.1571, 0.6296], ["La", 0.2571, 0.9733, 0.9277], ["La", 0.5054, 0.3865, 0.7879], ["La", 0.0047, 0.7937, 0.8612], ["O", 0.1769, 0.3334, 0.6291], ["La", 0.828, 0.0781, 0.8637], ["O", 0.0133, 0.8069, 0.9107], ["O", 0.7026, 0.5433, 0.901], ["O", 0.3324, 0.166, 0.9627], ["O", 0.7545, 0.7085, 0.6871], ["O", 0.4698, 0.9772, 0.9648], ["La", 0.0898, 0.4401, 0.661], ["O", 0.7539, 0.4077, 0.7901], ["O", 0.8885, 0.1217, 0.8098], ["O", 0.5123, 0.0041, 0.629], ["La", 0.8147, 0.4326, 0.7356], ["O", 0.8259, 0.6673, 0.9647], ["La", 0.6128, 0.4565, 0.6637], ["O", 0.9691, 0.8148, 0.805], ["O", 0.0163, 0.1994, 0.6837], ["La", 0.6427, 0.1147, 0.9309], ["O", 0.1605, 0.8288, 0.6286], ["O", 0.5612, 0.8371, 0.8314], ["O", 0.8472, 0.1662, 0.6292], ["O", 0.565, 0.6244, 0.7871], ["O", 0.6705, 0.8337, 0.6287], ["La", 0.9185, 0.5617, 0.9306], ["O", 0.6062, 0.4377, 0.7398], ["O", 0.0152, 0.488, 0.9657], ["La", 0.6863, 0.3602, 0.8692], ["O", 0.4971, 0.1934, 0.9043], ["Ba", 0.5579, 0.6212, 0.863], ["La", 0.8534, 0.9619, 0.664], ["O", 0.4983, 0.513, 0.6287], ["Ba", 0.2328, 0.2082, 0.8449], ["La", 0.9911, 0.6165, 0.7988], ["La", 0.98, 0.7011, 0.6644], ["La", 0.6473, 0.987, 0.735], ["O", 0.0143, 0.0047, 0.6294], ["O", 0.8567, 0.4445, 0.6851], ["O", 0.4921, 0.534, 0.9663], ["La", 0.2276, 0.7153, 0.7314], ["O", 0.6466, 0.1382, 0.8488], ["O", 0.2416, 0.2258, 0.7811], ["O", 0.82, 0.6562, 0.6288], ["O", 0.5065, 0.3755, 0.8382], ["O", 0.1594, 0.8076, 0.9643], ["La", 0.7053, 0.1952, 0.6623], ["La", 0.4128, 0.9323, 0.8592], ["O", 0.6673, 0.3328, 0.628], ["O", 0.9998, 0.0017, 0.9629], ["La", 0.355, 0.6624, 0.9372], ["O", 0.06, 0.261, 0.8756], ["La", 0.4795, 0.7002, 0.6605], ["O", 0.8351, 0.3272, 0.9044], ["O", 0.2308, 0.9856, 0.8684], ["La", 0.599, 0.6392, 0.7286], ["O", 0.8362, 0.1744, 0.9648], ["La", 0.0205, 0.2829, 0.9291], ["O", 0.7828, 0.8837, 0.7505], ["O", 0.9978, 0.6837, 0.7451], ["La", 0.1195, 0.4999, 0.863]]}, "structure_after_r2scan": {"lattice_angstrom": [[9.228, 5.328, 0.0], [-9.228, 5.328, 0.0], [0.0, 0.0, 46.212]], "sites_fractional": [["Si", 0.9981, 0.5022, 0.5922], ["Si", 0.1662, 0.832, 0.5925], ["Si", 0.0044, 0.0004, 0.5932], ["Si", 0.1701, 0.3331, 0.5929], ["Si", 0.3285, 0.6633, 0.5923], ["Si", 0.3344, 0.1645, 0.5933], ["Si", 0.4996, 0.5017, 0.5928], ["Si", 0.6686, 0.8331, 0.5929], ["Si", 0.5038, 0.0001, 0.5928], ["Si", 0.6674, 0.3333, 0.5922], ["Si", 0.8309, 0.6645, 0.5929], ["Si", 0.8381, 0.1669, 0.5934], ["C", 0.1653, 0.6665, 0.5787], ["C", 0.3351, 0.9988, 0.5797], ["C", 0.169, 0.1666, 0.5795], ["C", 0.3333, 0.4996, 0.579], ["C", 0.4998, 0.8314, 0.5799], ["C", 0.4997, 0.3334, 0.5799], ["C", 0.6667, 0.6667, 0.5792], ["C", 0.836, 1.0, 0.5798], ["C", 0.67, 0.1668, 0.5796], ["C", 0.8321, 0.4998, 0.5787], ["C", 0.9995, 0.832, 0.5797], ["C", 0.0026, 0.3351, 0.5801], ["Si", 0.1663, 0.6666, 0.5383], ["Si", 0.3336, 0.9997, 0.5387], ["Si", 0.1671, 0.1667, 0.5387], ["Si", 0.3333, 0.4998, 0.5384], ["Si", 0.4998, 0.8328, 0.5388], ["Si", 0.4996, 0.3333, 0.5388], ["Si", 0.6666, 0.6666, 0.5386], ["Si", 0.8338, 0.9999, 0.5388], ["Si", 0.6674, 0.1666, 0.5387], ["Si", 0.833, 0.5001, 0.5383], ["Si", 0.9996, 0.8329, 0.5387], ["Si", 0.0004, 0.3336, 0.5388], ["C", 0.1667, 0.5, 0.525], ["C", 0.3333, 0.8333, 0.525], ["C", 0.1667, 1.0, 0.525], ["C", 0.3333, 0.3333, 0.525], ["C", 0.5, 0.6667, 0.525], ["C", 0.5, 0.1667, 0.525], ["C", 0.6667, 0.5, 0.525], ["C", 0.8333, 0.8333, 0.525], ["C", 0.6667, 1.0, 0.525], ["C", 0.8333, 0.3333, 0.525], ["C", 0.0, 0.6667, 0.525], ["C", 0.0, 0.1667, 0.525], ["Si", 0.1667, 0.5, 0.484], ["Si", 0.3333, 0.8333, 0.484], ["Si", 0.1667, 1.0, 0.484], ["Si", 0.3333, 0.3333, 0.484], ["Si", 0.5, 0.6667, 0.484], ["Si", 0.5, 0.1667, 0.484], ["Si", 0.6667, 0.5, 0.484], ["Si", 0.8333, 0.8333, 0.484], ["Si", 0.6667, 1.0, 0.484], ["Si", 0.8333, 0.3333, 0.484], ["Si", 0.0, 0.6667, 0.484], ["Si", 0.0, 0.1667, 0.484], ["C", 0.1667, 0.6667, 0.4704], ["C", 0.3333, 0.0, 0.4704], ["C", 0.1667, 0.1667, 0.4704], ["C", 0.3333, 0.5, 0.4704], ["C", 0.5, 0.8333, 0.4704], ["C", 0.5, 0.3333, 0.4704], ["C", 0.6667, 0.6667, 0.4704], ["C", 0.8333, 0.0, 0.4704], ["C", 0.6667, 0.1667, 0.4704], ["C", 0.8333, 0.5, 0.4704], ["C", 0.0, 0.8333, 0.4704], ["C", 0.0, 0.3333, 0.4704], ["Si", 0.1667, 0.6667, 0.4295], ["Si", 0.3333, 0.0, 0.4295], ["Si", 0.1667, 0.1667, 0.4295], ["Si", 0.3333, 0.5, 0.4295], ["Si", 0.5, 0.8333, 0.4295], ["Si", 0.5, 0.3333, 0.4295], ["Si", 0.6667, 0.6667, 0.4295], ["Si", 0.8333, 0.0, 0.4295], ["Si", 0.6667, 0.1667, 0.4295], ["Si", 0.8333, 0.5, 0.4295], ["Si", 0.0, 0.8333, 0.4295], ["Si", 0.0, 0.3333, 0.4295], ["C", 1.0, 0.5, 0.416], ["C", 0.1667, 0.8333, 0.416], ["C", 0.0, 0.0, 0.416], ["C", 0.1667, 0.3333, 0.416], ["C", 0.3333, 0.6667, 0.416], ["C", 0.3333, 0.1667, 0.416], ["C", 0.5, 0.5, 0.416], ["C", 0.6667, 0.8333, 0.416], ["C", 0.5, 1.0, 0.416], ["C", 0.6667, 0.3333, 0.416], ["C", 0.8333, 0.6667, 0.416], ["C", 0.8333, 0.1667, 0.416], ["Si", 1.0, 0.5, 0.3751], ["Si", 0.1667, 0.8333, 0.3751], ["Si", 0.0, 0.0, 0.3751], ["Si", 0.1667, 0.3333, 0.3751], ["Si", 0.3333, 0.6667, 0.3751], ["Si", 0.3333, 0.1667, 0.3751], ["Si", 0.5, 0.5, 0.3751], ["Si", 0.6667, 0.8333, 0.3751], ["Si", 0.5, 1.0, 0.3751], ["Si", 0.6667, 0.3333, 0.3751], ["Si", 0.8333, 0.6667, 0.3751], ["Si", 0.8333, 0.1667, 0.3751], ["C", 0.1667, 0.6667, 0.3614], ["C", 0.3333, 0.0, 0.3614], ["C", 0.1667, 0.1667, 0.3614], ["C", 0.3333, 0.5, 0.3614], ["C", 0.5, 0.8333, 0.3614], ["C", 0.5, 0.3333, 0.3614], ["C", 0.6667, 0.6667, 0.3614], ["C", 0.8333, 0.0, 0.3614], ["C", 0.6667, 0.1667, 0.3614], ["C", 0.8333, 0.5, 0.3614], ["C", 0.0, 0.8333, 0.3614], ["C", 0.0, 0.3333, 0.3614], ["H", 0.1667, 0.6667, 0.3383], ["H", 0.3333, 0.0, 0.3383], ["H", 0.1667, 0.1667, 0.3383], ["H", 0.3333, 0.5, 0.3383], ["H", 0.5, 0.8333, 0.3383], ["H", 0.5, 0.3333, 0.3383], ["H", 0.6667, 0.6667, 0.3383], ["H", 0.8333, 0.0, 0.3383], ["H", 0.6667, 0.1667, 0.3383], ["H", 0.8333, 0.5, 0.3383], ["H", 0.0, 0.8333, 0.3383], ["H", 0.0, 0.3333, 0.3383], ["Si", 0.9996, 0.4932, 0.0007], ["Si", 0.1647, 0.8308, 0.9992], ["Si", 0.0024, 0.0028, 0.9986], ["Si", 0.169, 0.3362, 0.0], ["Si", 0.3314, 0.6664, 0.0102], ["Si", 0.3342, 0.1702, 0.9978], ["Si", 0.5009, 0.5083, 0.0007], ["Si", 0.6667, 0.8341, 0.9987], ["Si", 0.4934, 0.9988, 0.9993], ["Si", 0.6684, 0.3339, 0.9986], ["Si", 0.8322, 0.6667, 0.9995], ["Si", 0.8338, 0.1665, 0.0001], ["C", 0.1638, 0.6652, 0.0144], ["C", 0.33, 0.0007, 0.0129], ["C", 0.1686, 0.1688, 0.0127], ["C", 0.3329, 0.5006, 0.0155], ["C", 0.4999, 0.8348, 0.0135], ["C", 0.5011, 0.3373, 0.0121], ["C", 0.6683, 0.6701, 0.0139], ["C", 0.8332, 0.9992, 0.0129], ["C", 0.6641, 0.1648, 0.0128], ["C", 0.8344, 0.5, 0.0131], ["C", 0.0, 0.8338, 0.0127], ["C", 0.0004, 0.3304, 0.0145], ["Si", 0.1652, 0.6664, 0.0557], ["Si", 0.3324, 0.001, 0.0538], ["Si", 0.1665, 0.1664, 0.0538], ["Si", 0.333, 0.499, 0.0561], ["Si", 0.5011, 0.8344, 0.0554], ["Si", 0.5005, 0.3339, 0.0536], ["Si", 0.6679, 0.6676, 0.0543], ["Si", 0.8338, 0.9994, 0.0538], ["Si", 0.6658, 0.1667, 0.0539], ["Si", 0.8329, 0.4994, 0.054], ["Si", 0.0001, 0.8341, 0.0538], ["Si", 0.9994, 0.3317, 0.0546], ["C", 0.1667, 0.5, 0.068], ["C", 0.3333, 0.8333, 0.068], ["C", 0.1667, 1.0, 0.068], ["C", 0.3333, 0.3333, 0.068], ["C", 0.5, 0.6667, 0.068], ["C", 0.5, 0.1667, 0.068], ["C", 0.6667, 0.5, 0.068], ["C", 0.8333, 0.8333, 0.068], ["C", 0.6667, 1.0, 0.068], ["C", 0.8333, 0.3333, 0.068], ["C", 0.0, 0.6667, 0.068], ["C", 0.0, 0.1667, 0.068], ["Si", 0.1667, 0.5, 0.109], ["Si", 0.3333, 0.8333, 0.109], ["Si", 0.1667, 1.0, 0.109], ["Si", 0.3333, 0.3333, 0.109], ["Si", 0.5, 0.6667, 0.109], ["Si", 0.5, 0.1667, 0.109], ["Si", 0.6667, 0.5, 0.109], ["Si", 0.8333, 0.8333, 0.109], ["Si", 0.6667, 1.0, 0.109], ["Si", 0.8333, 0.3333, 0.109], ["Si", 0.0, 0.6667, 0.109], ["Si", 0.0, 0.1667, 0.109], ["C", 0.1667, 0.6667, 0.1226], ["C", 0.3333, 0.0, 0.1226], ["C", 0.1667, 0.1667, 0.1226], ["C", 0.3333, 0.5, 0.1226], ["C", 0.5, 0.8333, 0.1226], ["C", 0.5, 0.3333, 0.1226], ["C", 0.6667, 0.6667, 0.1226], ["C", 0.8333, 0.0, 0.1226], ["C", 0.6667, 0.1667, 0.1226], ["C", 0.8333, 0.5, 0.1226], ["C", 0.0, 0.8333, 0.1226], ["C", 0.0, 0.3333, 0.1226], ["Si", 0.1667, 0.6667, 0.1635], ["Si", 0.3333, 0.0, 0.1635], ["Si", 0.1667, 0.1667, 0.1635], ["Si", 0.3333, 0.5, 0.1635], ["Si", 0.5, 0.8333, 0.1635], ["Si", 0.5, 0.3333, 0.1635], ["Si", 0.6667, 0.6667, 0.1635], ["Si", 0.8333, 0.0, 0.1635], ["Si", 0.6667, 0.1667, 0.1635], ["Si", 0.8333, 0.5, 0.1635], ["Si", 0.0, 0.8333, 0.1635], ["Si", 0.0, 0.3333, 0.1635], ["C", 1.0, 0.5, 0.177], ["C", 0.1667, 0.8333, 0.177], ["C", 0.0, 0.0, 0.177], ["C", 0.1667, 0.3333, 0.177], ["C", 0.3333, 0.6667, 0.177], ["C", 0.3333, 0.1667, 0.177], ["C", 0.5, 0.5, 0.177], ["C", 0.6667, 0.8333, 0.177], ["C", 0.5, 1.0, 0.177], ["C", 0.6667, 0.3333, 0.177], ["C", 0.8333, 0.6667, 0.177], ["C", 0.8333, 0.1667, 0.177], ["Si", 1.0, 0.5, 0.2179], ["Si", 0.1667, 0.8333, 0.2179], ["Si", 0.0, 0.0, 0.2179], ["Si", 0.1667, 0.3333, 0.2179], ["Si", 0.3333, 0.6667, 0.2179], ["Si", 0.3333, 0.1667, 0.2179], ["Si", 0.5, 0.5, 0.2179], ["Si", 0.6667, 0.8333, 0.2179], ["Si", 0.5, 1.0, 0.2179], ["Si", 0.6667, 0.3333, 0.2179], ["Si", 0.8333, 0.6667, 0.2179], ["Si", 0.8333, 0.1667, 0.2179], ["C", 0.1667, 0.6667, 0.2316], ["C", 0.3333, 0.0, 0.2316], ["C", 0.1667, 0.1667, 0.2316], ["C", 0.3333, 0.5, 0.2316], ["C", 0.5, 0.8333, 0.2316], ["C", 0.5, 0.3333, 0.2316], ["C", 0.6667, 0.6667, 0.2316], ["C", 0.8333, 0.0, 0.2316], ["C", 0.6667, 0.1667, 0.2316], ["C", 0.8333, 0.5, 0.2316], ["C", 0.0, 0.8333, 0.2316], ["C", 0.0, 0.3333, 0.2316], ["H", 0.1667, 0.6667, 0.2547], ["H", 0.3333, 0.0, 0.2547], ["H", 0.1667, 0.1667, 0.2547], ["H", 0.3333, 0.5, 0.2547], ["H", 0.5, 0.8333, 0.2547], ["H", 0.5, 0.3333, 0.2547], ["H", 0.6667, 0.6667, 0.2547], ["H", 0.8333, 0.0, 0.2547], ["H", 0.6667, 0.1667, 0.2547], ["H", 0.8333, 0.5, 0.2547], ["H", 0.0, 0.8333, 0.2547], ["H", 0.0, 0.3333, 0.2547], ["La", 0.4302, 0.7285, 0.7968], ["O", 0.9773, 0.5603, 0.8509], ["O", 0.2997, 0.4781, 0.8257], ["O", 0.6533, 0.8335, 0.9634], ["La", 0.342, 0.964, 0.6617], ["O", 0.312, 0.6515, 0.6277], ["O", 0.1366, 0.9601, 0.6865], ["La", 0.1479, 0.3274, 0.7899], ["O", 0.1666, 0.5732, 0.9135], ["La", 0.2405, 0.2203, 0.6662], ["O", 0.446, 0.8805, 0.9052], ["O", 0.4219, 0.5345, 0.9034], ["O", 0.8117, 0.2255, 0.749], ["O", 0.4988, 0.1999, 0.68], ["La", 0.5426, 0.409, 0.9334], ["O", 0.4709, 0.7391, 0.7401], ["O", 0.1779, 0.5524, 0.7718], ["O", 0.5295, 0.9772, 0.7753], ["O", 0.4348, 0.4946, 0.6878], ["O", 0.6254, 0.9525, 0.6843], ["O", 0.2207, 0.6826, 0.684], ["La", 0.8157, 0.869, 0.8016], ["O", 0.2738, 0.7517, 0.8325], ["Ba", 0.077, 0.9612, 0.7406], ["O", 0.8204, 0.0463, 0.91], ["O", 0.1935, 0.3626, 0.9656], ["O", 0.6723, 0.3333, 0.9632], ["O", 0.9927, 0.5112, 0.6277], ["La", 0.8396, 0.8551, 0.9315], ["O", 0.8686, 0.8817, 0.8554], ["La", 0.7211, 0.1701, 0.7977], ["O", 0.3338, 0.1561, 0.6289], ["La", 0.2806, 0.9841, 0.9292], ["La", 0.5406, 0.4042, 0.7905], ["La", 0.0415, 0.8169, 0.8606], ["O", 0.1777, 0.3338, 0.6287], ["La", 0.8637, 0.0956, 0.8623], ["O", 0.0424, 0.836, 0.9109], ["O", 0.7396, 0.573, 0.9008], ["O", 0.3429, 0.1745, 0.9623], ["O", 0.7703, 0.7123, 0.687], ["O", 0.4756, 0.9805, 0.9643], ["La", 0.0877, 0.4359, 0.6605], ["O", 0.7883, 0.4176, 0.7916], ["O", 0.9229, 0.1367, 0.8085], ["O", 0.5136, 0.0041, 0.6285], ["La", 0.8359, 0.4421, 0.7354], ["O", 0.8239, 0.6641, 0.9641], ["La", 0.6178, 0.4606, 0.6629], ["O", 0.9975, 0.817, 0.8061], ["O", 0.0242, 0.2008, 0.6832], ["La", 0.6565, 0.1209, 0.9308], ["O", 0.1638, 0.8294, 0.6282], ["O", 0.6128, 0.8753, 0.8297], ["O", 0.8488, 0.1678, 0.6291], ["O", 0.6029, 0.6439, 0.7878], ["O", 0.6725, 0.8341, 0.6285], ["La", 0.9551, 0.5931, 0.9313], ["O", 0.6311, 0.4471, 0.7417], ["O", 0.014, 0.4863, 0.9662], ["La", 0.7371, 0.3901, 0.8688], ["O", 0.5087, 0.2138, 0.9035], ["Ba", 0.5994, 0.652, 0.8623], ["La", 0.8593, 0.9642, 0.6631], ["O", 0.4979, 0.5103, 0.6284], ["Ba", 0.3167, 0.2649, 0.8657], ["La", 0.0229, 0.6222, 0.7993], ["La", 0.9852, 0.703, 0.6634], ["La", 0.6692, 0.9912, 0.7336], ["O", 0.0157, 0.0041, 0.6287], ["O", 0.8643, 0.4449, 0.6847], ["O", 0.4893, 0.5335, 0.9664], ["La", 0.2474, 0.7066, 0.7315], ["O", 0.6856, 0.1645, 0.8491], ["O", 0.2918, 0.2481, 0.7777], ["O", 0.8227, 0.6568, 0.6285], ["O", 0.5621, 0.4104, 0.8408], ["O", 0.1624, 0.8073, 0.9643], ["La", 0.7042, 0.1951, 0.6615], ["La", 0.4507, 0.958, 0.8593], ["O", 0.669, 0.3341, 0.6276], ["O", 0.0063, 0.0065, 0.9632], ["La", 0.3875, 0.6681, 0.9375], ["O", 0.0879, 0.2862, 0.877], ["La", 0.48, 0.7014, 0.66], ["O", 0.8487, 0.3462, 0.9088], ["O", 0.2651, 0.0053, 0.8687], ["La", 0.6206, 0.6444, 0.7287], ["O", 0.8388, 0.1721, 0.965], ["La", 0.0285, 0.299, 0.9304], ["O", 0.8127, 0.8944, 0.7487], ["O", 0.0302, 0.6933, 0.7462], ["La", 0.1807, 0.534, 0.8654]]}, "definitions": "The barrier for holes is the channel's valence edge less the insulator's, and that for electrons is the insulator's conduction edge less the channel's. By our own rule, the glass's valence edge passes over one filled level for every 20 anions, which in oxides usually puts it 0.2 to 0.7 eV under the highest, and with nitrogen can put it further. Its conduction edge passes over up to as many empty levels that are spread over fewer than ten atoms.", "notes_on_the_results": {"caveats": ["Half or more of this design's stacks partly crystallised, so its mean barriers aren't those of a wholly amorphous insulator."]}, "run_times": ["r²SCAN and HSE06 on the channel's crystal (8 atoms): 8 s on 16 vCPUs (Intel Xeon).", "melt, quench and vibrations of the glass with PET-MAD, 6 runs (93 atoms): 1,016 to 1,353 s each on 4 vCPUs (AMD EPYC).", "r²SCAN relaxation of the glass in the DFT code, 6 runs (93 atoms): 208 to 926 s each on 16 vCPUs (Intel Xeon).", "levels of the glass in the DFT code, once with HSE06 and twice with dielectric-dependent PBE0, 6 runs (93 atoms): 450 to 1,566 s each on 16 vCPUs (Intel Xeon).", "melt and quench of the insulator on the channel with PET-MAD, 10 runs (261 atoms): 1,028 to 2,006 s each on 16 vCPUs (AMD EPYC).", "r²SCAN relaxation of the stack in the DFT code, 10 runs (357 atoms): 230 to 649 s each on 16 vCPUs (Intel Xeon)."]}